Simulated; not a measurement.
{"material": "amorphous SiO₂/largely crystalline HfO₂ with an oxide layer of Al, at 10.9×10¹⁴ cations/cm²", "family": "thinner and thicker dipole layers between amorphous silica and largely crystalline hafnia", "design": {"dopant": "Al", "codopant": null, "share": 50, "cations": 12}, "added_cations_1e14_per_cm2": {"Al": 10.88}, "method": "Learned potentials made this structure. NEP89 quenched the two films, and PET-MAD relaxed them, and then, with every mass set to 25 u, melted the middle of the stack at 5000 K, held it at 3200 K for 4.5 ps, cooled it to 1400 K in 9 ps and then to 100 K, and relaxed it. r²SCAN at 500 eV (PAW, Γ point, dipole correction) then relaxed it for up to 12 steps, towards 0.12 eV/Å. Atoms tagged 0 stayed where the potentials put them, and those tagged 2 moved as one body. The undoped stacks' and crystalline oxides' values were calculated beforehand in the DFT code, with the same PAW files. A threshold shift is the vacuum step of a blank, which is the same stack with a layer of HfO₂, less this stack's. The blank's layer has as many cations as this one. What HSE06 adds to the blank is taken from a blank with eight. No cell was tested for whether bonds still join the silica to the hafnia.", "check_against_measurements": "At this dose the method failed its check. With La, Al and Y, mean shifts from the blank were 0.37 V off, where predicting no shift gives 0.29, though the three came out in the measured order. From the stack with no layer, which wasn't the check's zero, they were 0.20 V off. The measured values were interpolated or scaled from other doses, and the other elements and quantities are unchecked at this one. Measured with Al alone, in other stacks: +40 mV for each 10¹⁴/cm² (Suarez-Segovia et al., IEEE Electron Device Letters), and +0.12 V for 0.56 nm of its oxide (Zheng et al., IEEE Transactions on Electron Devices, 2022).", "limits": "There is no silicon channel, gate metal or fixed charge, and the layer was put at the interface by hand. The potentials have no explicit long-range electrostatics. PET-MAD's energies favour large dipoles more than r²SCAN's do, so it probably exaggerates differences between layers. The slab's free faces can set its gap. The melt's height is fixed by an assumed volume for each oxide, which the added thickness mostly repeats.", "note": "This is one small glass. Its step scatters from glass to glass by 0.6 to 1.2 V, depending on the layer, so only the mean of many is a prediction. A state's shares are as the DFT code divides it among the atoms, and another division would give other shares.", "zero_of_the_shifts": "The blank only adds HfO₂ to HfO₂, which should shift nothing, yet its vacuum step lies 0.41 ± 0.05 V from that of the stack with no layer, for an unknown cause. So the zero of these shifts is unsure by about that much, and those from the blank were mostly more negative than the measured ones.", "threshold_shift_of_all_cells_V": {"mean": 0.295, "standard_error": 0.088, "cells": 125, "mean_from_the_stack_with_no_layer": 0.718}, "r2SCAN": {"vacuum_step_hafnia_less_silica_eV": -2.081, "slab_gap_eV": 3.771, "highest_filled_state_shares": {"O": 0.95, "Si": 0.0, "Hf": 0.03, "Al": 0.02}, "lowest_empty_state_shares": {"O": 0.39, "Si": 0.0, "Hf": 0.61, "Al": 0.0}, "threshold_shift_V": 0.303, "largest_force_left_eV_per_angstrom": 0.109, "dopants": {"Al": {"effective_coordination_number": 4.13, "oxygen_bond_angstrom": 1.809, "share_of_its_oxygens_on_Si": 0.18, "share_of_its_oxygens_on_Hf": 0.58}}, "Si_O_Si_bridges": 45, "oxygens_on_one_Si": 6, "O_O_bonds": 0}, "structure_from_the_learned_potentials": {"cell_angstrom": [10.5, 10.5, 29.0], "elements": "O O O Si O O Si Si O O O O O O Si O O Si Si O O O Si O O Si Si Si Si O O O Si Si O O O O O O O O O Si O Si O O O O O O Si Si Si O Si O Si O Si O O Si O Si Si O O O O O O O Hf O O O Hf O O O Hf O O O O Hf Hf Hf O Hf Hf Hf O Hf Hf O Hf O Hf Hf O O O Hf Hf O O O O O Hf O O O Hf O O O Hf Hf O Hf O Hf Hf O O O O O O O O O Hf O O O O O O O O O O O O O O Al Al Al O Al O O Al Al Al O O Al O O Al O O O Al O Al Al", "tags": "001010111011001110000110000011110101011110001100110011000111111100001100212122211211121222112121112111212212211112122212222121111112221122221212111111111111111111111111111111", "positions_angstrom": [[1.993, 1.491, 8.595], [4.124, 2.274, 7.198], [1.133, 10.228, 11.458], [9.264, 4.665, 5.674], [9.1, 9.838, 10.271], [5.684, 2.677, 5.166], [5.569, 10.385, 9.094], [3.724, 3.989, 10.923], [8.389, 0.098, 13.256], [8.797, 4.752, 7.228], [7.025, 8.837, 11.92], [0.875, 5.757, 9.449], [2.145, 7.383, 7.658], [10.11, 0.345, 8.35], [6.568, 5.15, 10.489], [9.798, 8.539, 12.197], [3.527, 3.569, 9.386], [0.971, 0.713, 7.587], [4.201, 2.12, 5.592], [4.209, 0.537, 5.23], [8.827, 8.846, 5.683], [3.927, 2.68, 11.827], [8.535, 0.129, 8.969], [0.707, 1.694, 6.305], [6.186, 9.282, 5.663], [2.077, 8.446, 6.425], [9.853, 7.606, 5.993], [4.667, 9.713, 6.051], [4.642, 1.234, 11.699], [4.558, 7.802, 11.808], [7.814, 4.45, 11.274], [6.71, 4.671, 8.931], [0.854, 7.152, 8.623], [8.967, 3.368, 10.862], [7.365, 2.613, 7.297], [5.107, 4.803, 11.046], [4.688, 10.034, 7.639], [4.641, 0.764, 10.125], [0.261, 6.193, 12.043], [0.718, 8.289, 9.786], [3.591, 0.275, 12.471], [10.065, 7.369, 7.619], [2.804, 2.816, 5.019], [7.881, 3.848, 8.215], [7.035, 0.701, 9.499], [7.697, 1.53, 12.839], [1.689, 9.894, 7.03], [1.978, 3.761, 7.296], [10.488, 3.829, 11.103], [6.742, 6.725, 10.586], [3.549, 8.567, 5.75], [7.71, 10.076, 7.686], [2.054, 10.364, 12.816], [0.889, 5.189, 10.999], [2.926, 2.761, 8.165], [8.186, 3.61, 5.0], [1.425, 3.113, 5.911], [5.708, 8.883, 9.66], [8.322, 9.07, 12.793], [4.053, 8.507, 20.359], [5.922, 8.051, 11.025], [8.627, 1.979, 11.573], [6.126, 1.304, 12.397], [0.007, 9.239, 10.863], [9.304, 6.249, 5.257], [7.235, 2.443, 5.675], [7.643, 9.903, 6.076], [7.726, 0.898, 5.384], [8.848, 3.11, 9.269], [2.432, 4.83, 11.397], [0.268, 4.088, 5.34], [0.856, 7.983, 5.442], [8.282, 4.778, 23.947], [6.64, 3.788, 19.163], [1.738, 3.026, 23.571], [8.489, 8.609, 17.958], [8.28, 1.279, 23.943], [0.266, 10.027, 22.186], [9.653, 8.276, 22.472], [6.808, 0.842, 19.839], [4.166, 6.506, 18.262], [0.264, 3.028, 22.184], [3.04, 6.515, 19.846], [0.664, 9.074, 16.02], [9.358, 4.863, 20.389], [2.989, 10.034, 21.988], [9.512, 6.076, 18.179], [1.739, 10.027, 23.573], [1.739, 6.525, 23.567], [6.989, 6.526, 23.575], [3.376, 7.018, 14.778], [0.259, 4.462, 18.61], [4.405, 8.278, 22.469], [2.09, 9.63, 20.019], [3.033, 8.278, 23.939], [8.376, 9.896, 19.726], [8.504, 6.612, 19.868], [6.741, 8.636, 19.739], [6.985, 3.026, 23.572], [5.329, 9.108, 14.171], [7.913, 2.618, 19.9], [9.164, 9.927, 16.504], [0.59, 1.277, 23.999], [5.086, 4.558, 16.254], [3.033, 4.776, 23.938], [9.652, 1.277, 22.472], [1.953, 0.041, 16.89], [5.842, 8.28, 24.0], [5.515, 3.025, 22.181], [4.106, 1.284, 20.356], [0.751, 10.379, 18.698], [3.215, 9.459, 15.884], [5.167, 10.058, 19.483], [2.991, 6.528, 21.983], [5.686, 6.166, 13.988], [5.517, 6.528, 22.185], [4.4, 1.276, 22.472], [0.592, 4.779, 23.997], [1.275, 2.465, 19.03], [8.24, 10.027, 21.988], [6.988, 10.027, 23.572], [9.651, 4.777, 22.472], [8.283, 8.277, 23.945], [5.22, 4.82, 18.233], [0.592, 8.274, 23.998], [3.018, 3.025, 19.813], [5.364, 10.234, 15.724], [0.752, 6.607, 14.7], [9.475, 8.274, 20.406], [9.52, 1.153, 20.386], [6.954, 6.286, 18.5], [8.239, 6.527, 21.989], [0.267, 6.526, 22.178], [5.84, 4.776, 23.996], [1.582, 7.839, 19.65], [10.495, 1.083, 16.376], [4.404, 4.776, 22.467], [5.839, 1.276, 23.998], [2.986, 3.022, 21.984], [3.031, 1.278, 23.947], [4.283, 4.729, 20.29], [8.237, 3.03, 21.988], [8.788, 0.557, 18.114], [5.519, 10.028, 22.179], [7.962, 2.599, 13.993], [3.265, 10.223, 18.52], [3.871, 3.258, 18.024], [5.596, 9.332, 17.602], [8.44, 7.958, 13.997], [1.291, 0.86, 13.816], [3.0, 4.31, 14.956], [8.828, 3.917, 14.718], [3.822, 2.991, 16.145], [6.791, 8.027, 17.801], [7.422, 10.179, 15.767], [4.144, 8.067, 13.479], [7.242, 7.047, 16.224], [1.812, 4.889, 19.808], [9.934, 6.744, 13.456], [1.929, 8.121, 15.081], [10.311, 1.445, 18.628], [2.309, 1.942, 16.134], [8.65, 5.55, 13.968], [7.258, 6.649, 14.489], [4.875, 1.618, 15.765], [1.163, 4.825, 16.967], [4.357, 5.541, 14.953], [2.312, 8.847, 13.44], [8.287, 4.332, 16.294], [0.163, 3.596, 14.697], [1.321, 4.941, 15.25], [9.354, 2.983, 18.542], [0.867, 1.989, 15.077], [8.142, 5.787, 17.106]]}, "structure_after_r2SCAN": {"cell_angstrom": [10.5, 10.5, 29.0], "elements": "O O O Si O O Si Si O O O O O O Si O O Si Si O O O Si O O Si Si Si Si O O O Si Si O O O O O O O O O Si O Si O O O O O O Si Si Si O Si O Si O Si O O Si O Si Si O O O O O O O Hf O O O Hf O O O Hf O O O O Hf Hf Hf O Hf Hf Hf O Hf Hf O Hf O Hf Hf O O O Hf Hf O O O O O Hf O O O Hf O O O Hf Hf O Hf O Hf Hf O O O O O O O O O Hf O O O O O O O O O O O O O O Al Al Al O Al O O Al Al Al O O Al O O Al O O O Al O Al Al", "tags": "001010111011001110000110000011110101011110001100110011000111111100001100212122211211121222112121112111212212211112122212222121111112221122221212111111111111111111111111111111", "positions_angstrom": [[1.993, 1.491, 8.595], [4.124, 2.274, 7.198], [1.111, 10.222, 11.464], [9.264, 4.665, 5.674], [9.088, 9.839, 10.267], [5.684, 2.677, 5.166], [5.554, 10.372, 9.1], [3.719, 3.968, 10.93], [8.356, 0.045, 13.263], [8.797, 4.752, 7.228], [6.994, 8.815, 11.924], [0.862, 5.761, 9.462], [2.145, 7.383, 7.658], [10.11, 0.345, 8.35], [6.565, 5.129, 10.491], [9.78, 8.526, 12.186], [3.529, 3.558, 9.391], [0.971, 0.713, 7.587], [4.201, 2.12, 5.592], [4.209, 0.537, 5.23], [8.827, 8.846, 5.683], [3.899, 2.654, 11.836], [8.531, 0.128, 8.963], [0.707, 1.694, 6.305], [6.186, 9.282, 5.663], [2.077, 8.446, 6.425], [9.853, 7.606, 5.993], [4.667, 9.713, 6.051], [4.605, 1.203, 11.702], [4.541, 7.745, 11.819], [7.819, 4.441, 11.274], [6.709, 4.671, 8.93], [0.854, 7.152, 8.623], [8.961, 3.345, 10.868], [7.365, 2.613, 7.297], [5.113, 4.761, 11.056], [4.688, 10.034, 7.639], [4.617, 0.745, 10.13], [0.239, 6.158, 12.062], [0.712, 8.292, 9.782], [3.555, 0.245, 12.487], [10.065, 7.369, 7.619], [2.804, 2.816, 5.019], [7.881, 3.848, 8.215], [7.021, 0.683, 9.5], [7.663, 1.476, 12.835], [1.689, 9.894, 7.03], [1.978, 3.761, 7.296], [10.487, 3.803, 11.101], [6.729, 6.706, 10.59], [3.549, 8.567, 5.75], [7.71, 10.076, 7.686], [2.019, 10.322, 12.826], [0.881, 5.172, 11.003], [2.926, 2.761, 8.165], [8.186, 3.61, 5.0], [1.425, 3.113, 5.911], [5.68, 8.866, 9.669], [8.304, 9.018, 12.782], [3.851, 8.353, 20.431], [5.897, 8.025, 11.026], [8.603, 1.96, 11.589], [6.09, 1.253, 12.401], [-0.01, 9.231, 10.859], [9.304, 6.249, 5.257], [7.235, 2.443, 5.675], [7.643, 9.903, 6.076], [7.726, 0.898, 5.384], [8.836, 3.096, 9.275], [2.428, 4.818, 11.398], [0.268, 4.088, 5.34], [0.856, 7.983, 5.442], [8.006, 4.597, 24.024], [6.457, 3.792, 19.378], [1.462, 2.844, 23.648], [8.35, 8.504, 17.996], [8.004, 1.098, 24.02], [-0.01, 9.845, 22.263], [9.377, 8.094, 22.55], [6.59, 0.697, 19.846], [3.855, 6.348, 18.353], [-0.012, 2.846, 22.261], [2.738, 6.375, 19.933], [0.574, 8.96, 16.038], [9.094, 4.681, 20.472], [2.713, 9.852, 22.065], [9.251, 5.93, 18.29], [1.462, 9.845, 23.65], [1.463, 6.344, 23.644], [6.713, 6.345, 23.652], [3.34, 6.959, 14.775], [0.009, 4.329, 18.66], [4.129, 8.097, 22.547], [1.942, 9.544, 20.063], [2.757, 8.097, 24.016], [8.185, 9.742, 19.759], [8.182, 6.428, 19.942], [6.548, 8.47, 19.751], [6.709, 2.844, 23.649], [5.245, 9.046, 14.184], [7.698, 2.493, 19.958], [9.059, 9.812, 16.539], [0.314, 1.096, 24.076], [4.976, 4.5, 16.376], [2.757, 4.594, 24.015], [9.376, 1.095, 22.549], [1.828, -0.061, 16.915], [5.565, 8.099, 24.077], [5.238, 2.844, 22.259], [3.795, 1.07, 20.42], [0.601, 10.278, 18.755], [3.106, 9.396, 15.884], [4.993, 9.859, 19.494], [2.715, 6.347, 22.061], [5.655, 5.998, 14.048], [5.241, 6.347, 22.262], [4.124, 1.094, 22.549], [0.316, 4.598, 24.074], [1.065, 2.34, 19.088], [7.964, 9.846, 22.066], [6.712, 9.845, 23.649], [9.374, 4.596, 22.549], [8.007, 8.095, 24.022], [5.002, 4.739, 18.356], [0.316, 8.092, 24.075], [2.8, 2.88, 19.876], [5.261, 10.164, 15.735], [0.711, 6.523, 14.738], [9.183, 8.062, 20.48], [9.29, 1.0, 20.458], [6.706, 6.196, 18.442], [7.963, 6.345, 22.066], [-0.009, 6.345, 22.255], [5.564, 4.595, 24.074], [1.35, 7.764, 19.774], [10.374, 0.969, 16.383], [4.128, 4.595, 22.545], [5.563, 1.095, 24.075], [2.71, 2.841, 22.062], [2.755, 1.097, 24.025], [4.021, 4.583, 20.385], [7.96, 2.849, 22.065], [8.65, 0.411, 18.157], [5.243, 9.846, 22.256], [7.898, 2.525, 14.011], [3.121, 10.026, 18.519], [3.713, 3.124, 18.113], [5.465, 9.204, 17.589], [8.403, 7.86, 13.953], [1.255, 0.784, 13.858], [2.905, 4.253, 15.076], [8.763, 3.825, 14.751], [3.706, 2.901, 16.231], [6.685, 7.929, 17.734], [7.325, 10.053, 15.79], [4.061, 8.025, 13.465], [7.209, 6.971, 16.199], [1.546, 4.745, 19.878], [9.9, 6.646, 13.486], [1.879, 8.055, 15.089], [10.121, 1.311, 18.708], [2.193, 1.856, 16.201], [8.624, 5.454, 13.999], [7.222, 6.547, 14.47], [4.781, 1.551, 15.837], [0.939, 4.725, 17.037], [4.291, 5.461, 15.01], [2.264, 8.79, 13.432], [8.199, 4.208, 16.325], [0.09, 3.504, 14.74], [1.217, 4.856, 15.332], [9.129, 2.831, 18.601], [0.774, 1.893, 15.114], [7.953, 5.649, 17.123]]}, "run_times": ["melt and quench of 2 cells with the learned potential PET-MAD, 64 runs (174 atoms): 3,056 to 6,190 s each on 4 vCPUs (AMD EPYC).", "r²SCAN relaxation, 128 runs (174 atoms): 103 to 1,002 s each on 16 vCPUs (AMD EPYC, Intel Xeon).", "HSE06 single point, 4 runs (174 atoms): 357 to 930 s each on 16 vCPUs (AMD EPYC, Intel Xeon)."]}